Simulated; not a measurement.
{"formula": "TiPtGe", "space_group": "F-43m", "property": "second-order optical susceptibility", "method": {"name": "r²SCAN perturbation theory to third order, for the electrons at low frequency with the ions held", "program": "The DFT code, with our own scripts for the figures over directions", "known_error": "In our tests on CdTe, ZnGeP₂, GaAs and ZnO, whose gaps in r²SCAN are under 1.5 eV, the largest entries were 1.2, 1.2, 1.35 and 3.2 times those measured with infrared light (ZnO's by Zu et al., arXiv:2304.14532), and a smaller entry was far rougher."}, "notes": ["The response has local fields but no excitons, and keeps r²SCAN's own gap, which is about 1.1 eV on its k-mesh, though a mesh can miss the band edges.", "d is half of χ⁽²⁾, in Voigt's notation with x, y and z along a, b and c. Symmetry, and Kleinman's at low frequency, gives the entries that aren't listed, and all change sign in the inverted crystal.", "A powder's d is Kurtz and Perry's root mean square over orientations, which ignores phase matching. The largest d is a size, without its sign.", "A direction in square brackets is a lattice vector's.", "The values leave out spin–orbit coupling.", "The remaining notes are on the crystal's structure and ground state.", "In an intermetallic compound, boride, carbide or silicide of a transition metal, the gap in r²SCAN can be too wide as well as too narrow.", "With spin–orbit coupling a gap in r²SCAN is usually too narrow, so it needn't be nearer the real one than the gap without."], "values": {"powder_d_pm_per_V": 11.0, "largest_d_with_pump_and_harmonic_polarised_alike_pm_per_V": 15.0, "light_polarised_for_that_d": "along [111]", "d_pm_per_V": {"d14": -13.0}, "refractive_index": 4.177, "miller_ratio_pm_per_V": 0.002}, "structure": {"cell": {"a": 5.948}, "sites": [["Ti", "4a", 0, 0, 0], ["Pt", "4c", 0.25, 0.25, 0.25], ["Ge", "4b", 0.5, 0.5, 0.5]], "relaxed_in": "r²SCAN", "starting_structure": "a calculated one from the Materials Project"}, "ground_state": {"method": "r²SCAN", "program": "dft", "energy_above_hull_meV_per_atom": 0, "magnetic_order": "none"}, "notes_on_the_results": {"notes": ["Miller's ratio is the powder's d over the cube of the mean linear susceptibility. The run bounds its own numerical error at 0.23 pm/V in an entry of d."]}, "run_times": {"this_property": ["r²SCAN DFPT Raman tensors and χ⁽²⁾ with their ground state (3 atoms, 6×6×6 k-mesh, 8×8×8 k-mesh for the density and further k-points of its own for the field's response): 14 s on 16 vCPUs (AMD EPYC)."]}}